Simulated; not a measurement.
{"fragment": "CHCHCCHO", "formula": "C4H3O", "face": "Cu(111)", "about": "Part of a network of reactions for the thermal atomic layer deposition of Cu on itself. The slab was cut from the crystal at rev-vdW-DF2's lattice (a = 3.608 Å), and is 6.2 Å thick, with its lowest 50% of atoms held. In rev-vdW-DF2's tests of this slab with Cl, CO and an adatom, a finer k-mesh than the energies' moved an energy of adsorption by up to 0.02 eV (1.4%), a wider cell (where the site was the same) by 0.03 eV (2.2%), and more held layers by 0.04 eV (3.0%), where the percentages are of those energies' mean size.", "method": "Plane-wave PAW DFT. rev-vdW-DF2 made the structures and vibrations, from starts that learned potentials proposed, and r²SCAN+rVV10, optB88-vdW and RPBE are single points on those structures. optB88-vdW is close kin to rev-vdW-DF2, so their agreement shows little, and RPBE has no dispersion, so it binds large fragments too weakly. A star marks what is adsorbed. Each fragment is alone in its cell on a clean face, where a film that grows is crowded and rough. Energies are electronic, with no zero-point energy unless they say so. The slab is Cu64, with its lowest 32 atoms held, in a cell of 0.90 nm² by 22.5 Å, with a dipole correction. Its k-mesh is 2×2 shifted for structures and 4×4 shifted for energies, which are extrapolated from a Gaussian smearing of 0.2 eV. Each energy had a search for lower electronic states. rev-vdW-DF2's also tested for a magnet, and the other methods have spin only where it found one. Free molecules and solids were relaxed in rev-vdW-DF2 too, in cells and meshes of their own, and each method has one cutoff for them and the slab. Atoms count as bonded within 1.22 times the sum of their covalent radii plus 0.1 Å, and hollows of different stacking aren't told apart. Wavenumbers are with the slab held still, so by the reduced mass the stretch of a bond to one of its atoms is too low, by up to about half where that atom is much the lighter.", "search": "The learned potential PET-MAD relaxed 112 starts, which were made by docking it at random sites. It then tried 96 changes to the lowest. Another learned potential relaxed 144 more starts. DFT relaxed 4 of the proposed structures.", "known_errors": ["Against 9 binding energies of H, O and small molecules on Ru, Rh and Ir, derived from measurements, the mean absolute error was 0.33 eV (29% of the mean size) in rev-vdW-DF2, 0.49 (43%) in r²SCAN+rVV10, 0.33 (29%) in optB88-vdW and 0.29 (25%) in RPBE. In rev-vdW-DF2, all of them were too strong. RPBE's error is mostly that of NH₃ and two alkanes, which it binds too weakly or not at all. In rev-vdW-DF2, 7 differences between them of over 0.2 eV (0.61 on average) were 25% off, and 100% had the right sign. So rev-vdW-DF2 missed our pass mark (0.2 eV and 25%, with differences under 50% off and 85% right in sign). Trends between faces are barely tested. No measured case had a halogen, a precursor or a large ligand, or was on Mo or a compound.", "A random 75 early fragments were searched again, about three times as hard and from another seed. In rev-vdW-DF2 that found a state over 0.1 eV lower (3% of a mean formation energy) in 6 of them, by at most 0.8 eV. The larger ones among them had had about 50 to 65 starts on PET-MAD, where later ones have 112."], "first_starts_that_became_something_else_on_PET-MAD": {"cyclo[CCH(O)CHCH]*": 2, "cyclo[C(CHO)CHCH]*": 2, "cyclo[CCHCHOCH]*": 1}, "formation_energy_eV": {"reaction": "4 CH4(g) + H2O(g) → CHCHCCHO* + 7.5 H2(g)", "rev-vdW-DF2": 6.02, "r²SCAN+rVV10": 6.25, "optB88-vdW": 5.96, "RPBE": 7.64, "range": "1.68 eV, 26% of their mean size (0.29 eV without RPBE)", "signs": "agree"}, "in_rev-vdW-DF2": {"bonded": "C to 3 Cu; C to 1 Cu; C to 2 Cu; O to 1 Cu", "bonds_to_the_slab_Å": {"C1–Cu(s)": [2.0, 2.13, 2.25], "C3–Cu(s)": [2.25], "C5–Cu(s)": [1.96, 2.29], "O8–Cu(s)": [2.01]}, "own_bonds_Å": {"C1–H2": 1.1, "C1–C3": 1.41, "C3–H4": 1.1, "C3–C5": 1.44, "C5–C6": 1.42, "C6–H7": 1.11, "C6–O8": 1.28}, "bader_charge_e": -1.06, "bader_charges_e": {"C1": -0.41, "H2": 0.03, "C3": -0.06, "H4": 0.03, "C5": -0.34, "C6": 0.76, "H7": 0.04, "O8": -1.1}, "work_function_eV": {"clean": 5.02, "with_it": 4.64}, "d_band_centre_of_the_bonded_atoms_when_clean_eV": -2.44, "largest_move_of_a_slab_atom_Å": 0.14, "wavenumbers_cm-1": "84 107 164 244 270 276 308 354 427 514 641 741 888 917 1034 1172 1187 1216 1301 1371 1411 2890 2929 2951", "poses_and_their_eV_above_it_on_the_structures_mesh": [["C to 3 Cu; C to 1 Cu; C to 2 Cu; O to 1 Cu", 0.0], ["C to 3 Cu; C to 1 Cu; C to 2 Cu; O to 1 Cu", 0.02], ["C to 3 Cu; C to 1 Cu; C to 2 Cu; O to 1 Cu", 0.08]], "structure_Å": "C1 0.00 0.00 1.57; H2 0.82 0.37 2.20; C3 -1.26 0.15 2.16; H4 -1.32 0.67 3.13; C5 -2.50 -0.33 1.59; C6 -3.65 -0.43 2.41; H7 -3.57 -0.12 3.47; O8 -4.79 -0.89 2.06; Cu(s) 1.38 0.89 0.03; Cu(s) 0.16 -1.35 0.10; Cu(s) -1.14 1.00 0.07; Cu(s) -2.43 -1.40 -0.04; Cu(s) -3.65 0.90 0.04; Cu(s) -5.02 -1.34 0.11"}, "run_times": ["a search for a fragment's poses with the learned potential PET-MAD (72 atoms): 863 s on 16 vCPUs (Intel Xeon).", "relaxations with a learned potential, and not DFT (72 atoms): 23 s on one shared H100.", "rev-vdW-DF2 relaxation of a slab, 5 runs (64 to 72 atoms): 33 to 257 s each on 16 vCPUs (AMD EPYC, Intel Xeon).", "rev-vdW-DF2 single point on a slab, with a search for lower electronic states, 3 runs (64 to 72 atoms): 61 to 565 s each on 16 vCPUs (AMD EPYC, Intel Xeon).", "r²SCAN+rVV10 single point on a slab, with a search for lower electronic states, 2 runs (64 to 72 atoms): 156 to 239 s each on 16 vCPUs (AMD EPYC).", "optB88-vdW single point on a slab, with a search for lower electronic states, 2 runs (64 to 72 atoms): 51 to 132 s each on 16 vCPUs (AMD EPYC, Intel Xeon).", "RPBE single point on a slab, with a search for lower electronic states, 2 runs (64 to 72 atoms): 42 to 84 s each on 16 vCPUs (AMD EPYC, Intel Xeon).", "rev-vdW-DF2 force constants of an adsorbate by finite differences in the DFT code, 2 runs (72 atoms): 324 to 573 s each on 16 vCPUs (AMD EPYC, Intel Xeon)."]}